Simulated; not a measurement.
{"series": "The residual resistivity of TaSi2 (C40) with defects, about 3 for each 100 of all the crystal's sites", "what_changes": "the defect", "about": "These values are gathered from the members' own records, and the series may have further members that aren't given here. A pair of members is compared in the methods that have both. The methods disagree on it if two put it in opposite orders, each by more than any stated margin, and it's otherwise too close to tell if one is within that margin. Signs are counted likewise. A percentage is null where the mean size is within the margin. Agreement between methods doesn't show that they're right.", "quantities": [{"quantity": "the residual resistivity, in µΩ·cm", "methods_and_checks": [{"for": ["O between the sites"], "about": "The Kubo–Greenwood formula on plane-wave DFT in VASP, with our own extrapolation from an added scattering rate η to none, in three random supercells of about 200 sites, with their atoms at rest after relaxations by a learned potential and then PBEsol. That potential alone chose the place between the sites. The cells' scatter leaves a value unsure by several per cent or more, in all the methods alike, so close members' order is unsure. We didn't calculate whether a crystal would hold so much disorder. We compared about 680 of our results with about 3 defects for each 100 sites, in PBEsol, with the dilute limit by another method and program, which they needn't match exactly. In hosts with ample carriers, about 530 defects with no spin gave a median of 0.99 times that limit, with four fifths between 0.78 and 1.22 times, and all between 0.3 and 2.5. Another 70 weak scatterers, whose limit is under 5 µΩ·cm, gave 0.8 to 2.3 times, and 34 that were run with spin 0.2 to 1.9. In semimetals and other hosts with few carriers, 46 gave 0.1 to 3.3 times. That leaves out the cases that we call unresolved and ten whose guests lay in another place, and no larger amount was compared. The functionals share these errors, so their spread is no bound on them. This method narrowly passed its lab check on crystals. r²SCAN (or PBEsol, for three with moments) was off by a factor of 1.32 on average, where our limit for passing is 1.35, against the measured residual resistivities of 21 crystals with 2 to 26% of vacancies or solutes. It gave 0.6 to 1.3 times the measured value, but 3.5 times for one nitride whose perfect crystal is unstable. It put in the right order all ten pairs that differ only in amount, and whose measured values differ by over 20%. None had interstitials or exchanged atoms, and none was of NiAl, TiN, Ru, Mo, Rh or Ir."}, {"for": ["Si on sites of Ta", "Ta on sites of Si", "vacancies on sites of Si", "vacancies on sites of Ta"], "about": "The Kubo–Greenwood formula on plane-wave DFT in VASP, with our own extrapolation from an added scattering rate η to none, in three random supercells of about 200 sites, with their atoms at rest after relaxations by a learned potential and then PBEsol. The cells' scatter leaves a value unsure by several per cent or more, in all the methods alike, so close members' order is unsure. We didn't calculate whether a crystal would hold so much disorder. We compared about 680 of our results with about 3 defects for each 100 sites, in PBEsol, with the dilute limit by another method and program, which they needn't match exactly. In hosts with ample carriers, about 530 defects with no spin gave a median of 0.99 times that limit, with four fifths between 0.78 and 1.22 times, and all between 0.3 and 2.5. Another 70 weak scatterers, whose limit is under 5 µΩ·cm, gave 0.8 to 2.3 times, and 34 that were run with spin 0.2 to 1.9. In semimetals and other hosts with few carriers, 46 gave 0.1 to 3.3 times. That leaves out the cases that we call unresolved and ten whose guests lay in another place, and no larger amount was compared. The functionals share these errors, so their spread is no bound on them. This method narrowly passed its lab check on crystals. r²SCAN (or PBEsol, for three with moments) was off by a factor of 1.32 on average, where our limit for passing is 1.35, against the measured residual resistivities of 21 crystals with 2 to 26% of vacancies or solutes. It gave 0.6 to 1.3 times the measured value, but 3.5 times for one nitride whose perfect crystal is unstable. It put in the right order all ten pairs that differ only in amount, and whose measured values differ by over 20%. None had interstitials or exchanged atoms, and none was of NiAl, TiN, Ru, Mo, Rh or Ir."}], "members": [{"member": "O between the sites", "r²SCAN": 120.0, "PBEsol": 119.0, "LDA": 120.0}, {"member": "Si on sites of Ta", "note": "In the relaxation up to 3 of a cell's atoms on sites moved by over 0.6 Å, so many of its defects may have changed their form, and the name says only how they began.", "r²SCAN": 153.0, "PBEsol": 145.0, "LDA": 146.0}, {"member": "Ta on sites of Si", "r²SCAN": 112.0, "PBEsol": 114.0, "LDA": 116.0}, {"member": "vacancies on sites of Si", "r²SCAN": 107.0, "PBEsol": 106.0, "LDA": 106.0}, {"member": "vacancies on sites of Ta", "r²SCAN": 141.0, "PBEsol": 144.0, "LDA": 145.0}], "agreement": {"margin": 2.0, "all methods": {"on_each_member's_sign": {"agree": 5, "disagree": 0}, "on_each_pair's_order": {"agree": 9, "disagree": 0, "too_close_to_tell": 1}}, "PBEsol against r²SCAN": {"on_each_member's_sign": {"agree": 5, "disagree": 0}, "on_each_pair's_order": {"agree": 9, "disagree": 0, "too_close_to_tell": 1}, "mean_difference": -1.0, "mean_absolute_difference_as_percent_of_the_mean_size": 2.4, "mean_absolute_difference_in_changes_between_members_as_percent_of_their_mean_size": 20.7}, "LDA against r²SCAN": {"on_each_member's_sign": {"agree": 5, "disagree": 0}, "on_each_pair's_order": {"agree": 9, "disagree": 0, "too_close_to_tell": 1}, "mean_difference": 0.0, "mean_absolute_difference_as_percent_of_the_mean_size": 2.5, "mean_absolute_difference_in_changes_between_members_as_percent_of_their_mean_size": 22.3}}}]}